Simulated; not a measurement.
{"formula": "Ag5PTe2Se4", "space_group": "Amm2", "property": "plasma frequency and Fermi velocity", "method": {"name": "r²SCAN+rVV10", "program": "The DFT code and BoltzTraP2 26.3.1", "known_error": "In our tests on 28 metals, its plasma frequencies missed the measured ones by 13% in the median and were mostly too high, most of all in the magnets Fe and FeSn, at 1.7 and 2.6 times the measured."}, "notes": ["BoltzTraP2 interpolated the bands from 320 irreducible k-points. The sums over the Fermi surface are at 300 K, without spin–orbit coupling. The plasma frequency is Drude's, unscreened. All electrons are taken to have one mean free path λ, which isn't calculated. Correlations that make electrons heavier are left out."], "structure": {"cell": {"a": 8.172, "b": 11.865, "c": 6.083}, "sites": [["Ag", "2a", 0, 0, 0], ["Ag", "8f", 0.283, 0.1924, 0.523], ["P", "2b", 0.5, 0, 0.0997], ["Te", "4d", 0, 0.2092, 0.8005], ["Se", "4c", 0.2719, 0, 0.2991], ["Se", "4e", 0.5, 0.1522, 0.8778]], "relaxed_in": "r²SCAN+rVV10", "starting_structure": "a calculated one from the Alexandria database"}, "values": {"plasma_frequency_eV": 2.39, "rms_fermi_velocity_1e5_m_per_s": 5.95, "resistivity_times_mean_free_path_1e-16_ohm_m2": 55.2, "lowest_plasma_frequency_eV": 0.82, "highest_plasma_frequency_eV": 3.74, "resistivity_times_mean_free_path_along_best_axis_1e-16_ohm_m2": 25.7, "resistivity_times_mean_free_path_along_worst_axis_1e-16_ohm_m2": 319}, "ground_state": {"method": "r²SCAN+rVV10", "program": "dft", "energy_above_hull_meV_per_atom": 60, "magnetic_order": "none"}, "notes_on_the_results": {"notes": ["The plasma frequency is 3.74 eV along c, 1.56 along a and 0.82 along b, with a root mean square of 2.39. On their own k-mesh, these sums have 0.15 states per eV and atom at the Fermi level.", "The resistivity times λ is 25.7 × 10⁻¹⁶ Ω m² along c, 80.8 along a and 319 along b, with a harmonic mean of 55.2."]}, "run_times": {"this_property": ["r²SCAN+rVV10 single point with band energies, 5 runs (12 atoms, 160 k-points): from 15 s (bands at 56 k-points) to 54 s (bands at 320 k-points) on 16 vCPUs (AMD EPYC), summing to 3.3 min.", "BoltzTraP2, band interpolation and Boltzmann transport, 3 runs (12 atoms): from 3 s (2 bands, 56 irreducible k-points) to 4 s (3 bands, 320 irreducible k-points) on 4 vCPUs (AMD EPYC), summing to 10 s.", "Together these used 53 vCPU-minutes."]}}